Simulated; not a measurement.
{"formula": "K2NaCoH6", "space_group": "Fm-3m", "property": "orbital make-up of the electronic states", "method": {"name": "r²SCAN, with Löwdin's projections of the states", "program": "our DFT code", "known_error": "In our tests on 61 crystals, our DFT code and VASP agreed within 0.05 eV on a centre and 1 point on a share nine times in ten, but another choice of orbitals often changes a share by 10 to 60% of itself, and typically moves a centre by 0.1 eV, or by 0.3 for an early metal's d and 0.7 for a metal's p."}, "notes": ["Our DFT code projects the states on free atoms' orbitals, made orthogonal by Löwdin's method, and our own script averages over energy, so counts and shares are approximate.", "A shell's centre is the mean energy of the middle 80% of its filled states, over all its element's atoms, and its marks are the means around their 10% and 90% points. Its count includes its share of the bonds, so a formally empty shell has one too.", "Energies are from the valence-band top, and states are counted down to −12 eV, or −17 for K 3p. A shell may have gaps between its marks, so its centre is a mean and needn't be a level. Weight in a distant band can pull a mark far out, and the centre too.", "The shares of the highest filled and the lowest empty state are means over any states that are degenerate with them. Those within 0.3 eV can differ, since a flatter band nearby can outweigh that state.", "The rest of the states lies in shells that aren't named, such as most elements' outer s, or in no orbital, as between the atoms. At the lowest empty state it is so large that the named shells are a poor description. Most metals' empty p shells aren't projected on, so their neighbours' counts and shares take in part of that weight.", "The remaining notes are on the crystal's structure and ground state.", "The gap in r²SCAN is typically 20 to 30% too narrow, by our tests."], "structure": {"cell": {"a": 7.83}, "sites": [["K", "8c", 0.25, 0.25, 0.25], ["Na", "4a", 0, 0, 0], ["Co", "4b", 0.5, 0.5, 0.5], ["H", "24e", 0.2998, 0, 0]], "relaxed_in": "r²SCAN", "starting_structure": "a calculated one from the Open Quantum Materials Database"}, "values": {"filled_shells": {"K 3p": {"electrons_per_atom": 6.0, "centre_eV": -13.11, "lower_mark_eV": -13.2, "upper_mark_eV": -13.0}, "Co 3d": {"electrons_per_atom": 7.9, "centre_eV": -0.54, "lower_mark_eV": -2.7, "upper_mark_eV": 0.0}, "H 1s": {"electrons_per_atom": 1.4, "centre_eV": -2.43, "lower_mark_eV": -4.8, "upper_mark_eV": -1.7}}, "shares_within_0.3_eV_of_the_valence_band_top_percent": {"Co 3d": 98, "the rest": 2}, "shares_within_0.3_eV_of_the_conduction_band_bottom_percent": {"Co 3d": 44, "H 1s": 17, "the rest": 39}, "shares_of_the_highest_filled_state_percent": {"Co 3d": 99, "the rest": 1}, "shares_of_the_lowest_empty_state_percent": {"Co 3d": 46, "H 1s": 12, "the rest": 41}}, "ground_state": {"method": "r²SCAN", "program": "our DFT code", "energy_above_hull_meV_per_atom": 3, "magnetic_order": "none"}, "notes_on_the_results": {"notes": ["The highest energy at which K 3p holds most of the states is −12.95 eV, and the next band begins 6.90 eV above that."]}, "run_times": {"this_property": ["Our DFT code, r²SCAN single point with density of states (10 atoms, 6×6×6 k-mesh, 12×12×12 k-mesh for the density of states): 7 s on 4 vCPUs (AMD EPYC)."]}}